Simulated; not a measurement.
{"formula": "Ba2AgZn5", "space_group": "Cmcm", "property": "electric field gradients and quadrupole couplings", "method": {"name": "r²SCAN", "program": "dft", "known_error": "In our tests on 74 crystals, 83 quadrupole couplings of various elements lay typically 10% from the measured ones, and within 25% four times in five, though small ones can be far off."}, "notes": ["The gradients are for atoms at rest. Vzz is the tensor's principal value of largest size. A coupling is the size of eQVzz/h, for the isotope's tabulated quadrupole moment Q (Stone, IAEA, INDC(NDS)-0833, 2021). A site's number counts its element's sites in the structure's order."], "caution": "Some of these results are doubtful; see the notes after them.", "structure": {"cell": {"a": 4.602, "b": 17.392, "c": 9.59}, "sites": [["Ba", "4a", 0, 0, 0], ["Ba", "4c", 0, 0.1968, 0.25], ["Ag", "4c", 0, 0.5546, 0.25], ["Zn", "4c", 0, 0.3967, 0.25], ["Zn", "8f", 0, 0.1823, 0.6172], ["Zn", "8f", 0, 0.3418, 0.5034]], "relaxed_in": "r²SCAN", "starting_structure": "a calculated one from the Alexandria database"}, "values": {"sites": {"Ba1": {"Vzz_1e21_V_per_m2": 6.52, "asymmetry": 0.58, "isotope": "137Ba", "quadrupole_coupling_size_MHz": 37.2, "highest_NQR_line_MHz": 19.6}, "Ba2": {"Vzz_1e21_V_per_m2": 6.48, "asymmetry": 0.71, "isotope": "137Ba", "quadrupole_coupling_size_MHz": 37.0, "highest_NQR_line_MHz": 20.0}, "Ag": {"Vzz_1e21_V_per_m2": 12.8, "asymmetry": 0.51}, "Zn1": {"Vzz_1e21_V_per_m2": 1.57, "asymmetry": 0.42, "Vzz_axis": "along a", "isotope": "67Zn", "quadrupole_coupling_size_MHz": 4.63, "highest_NQR_line_MHz": 1.35}, "Zn2": {"Vzz_1e21_V_per_m2": 3.98, "asymmetry": 0.15, "Vzz_axis": "at 83° to its shortest bond (to Zn)", "isotope": "67Zn", "quadrupole_coupling_size_MHz": 11.8, "highest_NQR_line_MHz": 3.51}, "Zn3": {"Vzz_1e21_V_per_m2": 3.02, "asymmetry": 0.69, "Vzz_axis": "along b", "isotope": "67Zn", "quadrupole_coupling_size_MHz": 8.92, "highest_NQR_line_MHz": 2.48}}}, "ground_state": {"method": "r²SCAN", "program": "dft", "energy_above_hull_meV_per_atom": 73, "magnetic_order": "none"}, "notes_on_the_results": {"notes": ["At Ba1, Ba2 and Ag, a coarser mesh of k-points may change the gradient by up to a quarter, or by 0.04 × 10²¹ V/m² where it is small."]}, "run_times": {"this_property": ["r²SCAN single point with electric field gradients, 2 runs (16 atoms): 27 s (270 k-points) and 31 s (540 k-points) on 16 vCPUs."]}}